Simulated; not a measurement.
{"formula": "ZnBeSi2N4", "space_group": "I-4", "property": "surface energy and band edges", "of": {"face": "(1 1 2)", "terminations": ["2 N (out of 3 N), with N at 0.20 Å beneath it as cut", "N (out of 3 N), with ZnBeSi2 at 1.74 Å beneath it as cut"]}, "method": {"name": "r²SCAN on a slab", "program": "dft"}, "notes": ["The cut shares one plane's atoms unevenly between the two sides, and a face that ends in a whole plane can have very different values.", "The cut breaks 6.5 Be–N (1.82 Å), 6.5 Si–N (1.76 Å) and 6.5 Zn–N (1.98 Å) bonds per nm², for the two new faces together.", "The slab's two sides differ, so its energy and stress are their means, and any pair of numbers is in the order of the terminations.", "The slab is bare and stoichiometric. A learned potential (PET-OMat) chose its cut.", "The remaining notes are on the crystal's structure and ground state.", "The gap in r²SCAN is typically 20 to 30% too narrow, by our tests."], "caution": "Some of these results are doubtful; see the notes after them.", "values": {"mean_surface_energy_J_per_m2": null, "ionisation_energy_eV": null, "electron_affinity_eV": null}, "structure": {"cell": {"a": 4.24, "c": 8.256}, "sites": [["Zn", "2a", 0, 0, 0], ["Be", "2c", 0, 0.5, 0.25], ["Si", "2b", 0, 0, 0.5], ["Si", "2d", 0, 0.5, 0.75], ["N", "8g", 0.219, 0.2311, 0.6336]], "relaxed_in": "r²SCAN", "starting_structure": "a calculated one from the Open Quantum Materials Database", "slab": {"atoms": 64, "thickness_A": 19.4, "surface_cell": {"a": 5.1, "b": 6.0, "gamma": 90.0}}}, "ground_state": {"method": "r²SCAN", "program": "dft", "energy_above_hull_meV_per_atom": 51, "magnetic_order": "none"}, "notes_on_the_results": {"notes": ["As cut, the slab has an electric field inside, from a polar cut or from charge that passes between its sides, and it wasn't relaxed. Another termination of this face needn't have one. Such a field tilts a slab's levels, and makes its energy depend on its thickness. So its figures are unreliable, and none is given as a value."], "on_the_method": {"known_error": "None applies, since it gives no value."}}, "run_times": {"this_property": ["The learned potential PET-OMat, first guess at the structure, which DFT may not use (8 atoms): 8 s on 4 vCPUs (AMD EPYC).", "The learned potential PET-OMat, screening and relaxations of candidate slabs, 4 runs (at most 128 atoms): from 69 s (1 face) to 5.8 min (13 faces) on 16 vCPUs, summing to 11 min.", "r²SCAN single point, 14 runs: from 12 s (56 atoms, 6 k-points, cell with vacuum) to 3.6 min (40 atoms, 143 k-points, cell with vacuum) on 16 vCPUs, summing to 14 min.", "r²SCAN single point, 4 runs: from 8 s (8 atoms, 160 k-points) to 16 s (32 atoms, 9 k-points, cell with vacuum) on 4 vCPUs (AMD EPYC), summing to 48 s.", "r²SCAN single point, 2 runs (8 atoms): 6 s (144 k-points) and 12 s (170 k-points) on 4 vCPUs (AMD EPYC).", "r²SCAN single point, 2 runs: 14 s (8 atoms, 2,574 k-points) and 20 s (32 atoms, 16 k-points, cell with vacuum) on 16 vCPUs.", "r²SCAN relaxation in a fixed cell (32 atoms, 16 k-points, cell with vacuum, 5 steps): 28 s on 4 vCPUs (Intel Xeon 6975P-C).", "r²SCAN relaxation in a fixed cell, 3 runs (cell with vacuum, 5 steps): from 20 s (56 atoms, 8 k-points) to 40 s (88 atoms, 8 k-points) on 16 vCPUs (AMD EPYC), summing to 82 s.", "r²SCAN single point with band energies, 2 runs (cell with vacuum): 42 s (48 atoms, 16 k-points, bands at 38 k-points) and 1.8 min (88 atoms, 10 k-points, bands at 26 k-points) on 16 vCPUs (AMD EPYC).", "r²SCAN single point with band energies, 2 runs (8 atoms, bands at 1 k-point): 4 s (75 k-points) and 4 s (5×5×5 k-mesh) on 4 vCPUs (AMD EPYC).", "HSE06 single point with band energies (8 atoms, 75 k-points, bands at 3 k-points): 9 s on 16 vCPUs (AMD EPYC).", "HSE06 single point, 2 runs (cell with vacuum): 30 s (32 atoms, 9 k-points) and 57 s (56 atoms, 6 k-points) on 16 vCPUs (AMD EPYC).", "Together these used 8.4 vCPU-hours.", "These runs were for 5 cuts of its faces together."]}}